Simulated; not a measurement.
{"formula": "YFe8Al4", "space_group": "I4/mmm", "property": "Bader charges", "method": {"name": "r²SCAN, with Bader's analysis of the density", "program": "our DFT code", "known_error": "In our tests on over 100 crystals, our DFT code's and VASP's mean charges of an element differed by 0.01 e in the median, and by about 0.3 e at most, in perchlorates, where our DFT code's match a calculation with all the electrons."}, "notes": ["Sites are numbered by element in the order of the structure's list, and are given only where an element's atoms differ by 0.05 e or more.", "A Bader charge is not an oxidation state: in a salt it's usually smaller, and in an alloy it also counts how the atoms share the space.", "Our own script averages the atoms' charges, and gives any maximum of the density on a bond between two like atoms of a non-metal or metalloid to those atoms.", "Electrons between the atoms, as in an electride, count as an atom's unless the density has a maximum there.", "The remaining notes are on the crystal's structure and ground state.", "r²SCAN puts the magnetic metals Cr, Fe and Co too low in energy beside many of their compounds, so one that has been made can seem unstable, most of all where that element is among its competing phases.", "r²SCAN can give a metal moments that are too large, or that the real one lacks, and can choose the wrong order."], "structure": {"cell": {"a": 8.56, "c": 4.972}, "sites": [["Y", "2a", 0, 0, 0], ["Fe", "8f", 0.25, 0.25, 0.25], ["Fe", "8j", 0.2773, 0.5, 0], ["Al", "8i", 0.3471, 0, 0]], "relaxed_in": "r²SCAN", "starting_structure": "a calculated one from the Materials Project"}, "values": {"mean_charges_e": {"Y": 1.63, "Fe": -0.59, "Al": 0.78}, "charges_of_unlike_sites_e": {"Fe1": -0.75, "Fe2": -0.43}, "mean_basin_volumes_Å3": {"Y": 14.5, "Fe": 15.2, "Al": 11.4}}, "ground_state": {"method": "r²SCAN", "program": "our DFT code", "energy_above_hull_meV_per_atom": 80, "magnetic_order": "ferromagnetic"}, "run_times": {"this_property": ["Our DFT code, r²SCAN single point with Bader charges (13 atoms, 500 k-points, spin-polarised): 33 s on 16 vCPUs (AMD EPYC)."]}}